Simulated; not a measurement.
{"formula": "Mg2CdS3", "space_group": "Fdd2", "property": "point defect", "of": {"defect": "Mg on Cd's site"}, "method": {"name": "r²SCAN supercell at one k-point, searched from several starting structures in PBEsol, corrected for its size, and set against HSE06's band edges", "program": "VASP 6.6.1, with our DFT code for the band edges and the permittivity, and pydefect 0.10.1 for the correction", "known_error": "This sort of defect wasn't checked systematically, but donors' levels deeper than 0.1 eV were 0.4 eV from measured ones on average, and anion vacancies' 0.6 eV, and localised holes were up to 0.8 eV too deep; formation energies were 0.5 eV off for Schottky and Frenkel pairs, nearly all in halides, and a like calculation of neutral oxygen vacancies was 0.8 eV off."}, "notes": ["Charges from +2 to −2 were calculated, in a supercell of 72 atoms whose images lie 11.5 Å apart. There, at one mean-value k-point, away from Γ, VASP relaxed 17 defect structures with PBEsol, and then, with r²SCAN, the best at each charge that the defect held. A relaxation stops, often at its first step in the second functional, once it is predicted to gain under 4 meV more in the first or 8 meV in the second, and that gain is counted. One that runs out of steps may have up to 50 meV left. The size correction (after Kumagai and Oba) uses a static permittivity of 7.0 to 7.1 by axis.", "The remaining notes are on the crystal's structure and ground state.", "The gap in r²SCAN is typically 20 to 30% too narrow, by our tests."], "caution": "Some of these results are doubtful; see the notes after them.", "structure": {"cell": {"a": 8.102, "b": 24.308, "c": 11.464}, "sites": [["Mg", "8a", 0, 0, 0], ["Mg", "8a", 0, 0, 0.4994], ["Mg", "16b", 0.0008, 0.166, 0.4989], ["Cd", "16b", 0.0007, 0.3319, 0.4992], ["S", "16b", 0.0003, 0.2464, 0.3703], ["S", "16b", 0.0077, 0.0814, 0.8751], ["S", "16b", 0.0073, 0.4171, 0.8775]], "relaxed_in": "r²SCAN", "starting_structure": "a calculated one from the Alexandria database"}, "values": {"host_band_gap_eV": 3.57, "stable_charges": [1, 0], "transition_levels": [{"charges": "+1/0", "above_valence_band_eV": 0.07, "below_conduction_band_eV": 3.5, "kind": "hole localised at the defect"}], "formation_energy_with_fermi_level_at_valence_band_top_eV": {"+2": 0.12, "+1": -0.04, "0": 0.03}, "formation_energy_with_fermi_level_in_mid_gap_eV": 0.03, "growth_for_these_energies": {"favours_the_defect": "most", "chemical_potentials_from_elements_at_0_K_eV": {"Mg": -1.74, "Cd": 0.0}, "in_equilibrium_with": ["the phases into which the crystal would decompose, in its place", "solid CdS from the Materials Project", "solid MgS from the Materials Project"]}, "unpaired_electrons": {"+1": 1, "0": 0}}, "ground_state": {"method": "r²SCAN", "program": "our DFT code", "energy_above_hull_meV_per_atom": 21, "magnetic_order": "none"}, "notes_on_the_results": {"notes": ["Aligned by the mean electrostatic potential, HSE06's valence-band top lies 0.42 eV below r²SCAN's, and its conduction-band bottom 0.08 eV above r²SCAN's, whose gap is 3.07 eV with the supercell's settings. Unless it is said below, a deep level stays put while those edges move, so its depth changes by that edge's shift.", "At the level (+1/0) the hole is localised on a single S (one with 1 Cd and 3 Mg neighbours). Its energy is taken from the orbital that it empties, in the distorted cell with that orbital filled, since r²SCAN would spread it out, and moves with the valence-band top from r²SCAN to HSE06.", "At a charge of 0, it has 4 S at 2.45 Å, where Cd had 4 S at 2.55 Å. At a charge of +1 the defect has the localised hole. 78% of its orbital is on one S. The S's 3 bonds to Mg, of 2.45 Å, lengthen by 0.06 Å, and its bond to Cd, of 2.56 Å, lengthens by 1.02 Å. The S moves 0.48 Å relative to those neighbours.", "At a charge of +2 it or the atoms near it can rearrange, but the best such structure that was found misses being stable by 0.16 eV where it comes nearest: it has 4 S at 2.36 to 2.49 Å, where Cd had 4 S at 2.55 Å, and lies 0.5 Å off the site, and 2 S atoms have moved 1.0 to 1.1 Å off their sites, and two S have formed a bond of 2.13 Å.", "These energies put the crystal 21 meV per atom above its competing phases of other formulas, which is within the functional's error, so it is taken as level with them, which narrows the chemical potentials' range or fixes them.", "These further numbers aren't settled. The distortion that traps the hole costs 1.22 eV, so that its light would peak at 2.28 eV.", "With the Fermi level less than 0.04 eV above the valence-band top its energy is below zero, so it would form until it had pushed the Fermi level back.", "The level (+1/0) lies so near the valence-band top that the charge +1 may not be stable. An electron that might trap itself beside it wasn't sought. Only the nearest neighbours are listed, so longer bonds may be left out. HSE06 often makes so wide a gap too narrow, by a few tenths of an eV or, in the widest, by over 2 eV, so levels may lie further from one edge or both than is given, and one just inside the true gap may be missed. The edges' error also passes into the formation energies of charged states, and of those with a shallow or localised carrier."]}, "run_times": {"this_property": ["Our DFT code, r²SCAN single point (24 atoms, 25 k-points): 18 s on 4 vCPUs (Intel Xeon 6975P-C).", "Our DFT code, HSE06 single point (24 atoms, 15 k-points): 1.9 min on 16 vCPUs (Intel Xeon).", "Our DFT code, r²SCAN single point with band energies (24 atoms, 32 k-points, bands at 4 k-points): 29 s on 4 vCPUs (Intel Xeon 6975P-C).", "Our DFT code, r²SCAN DFPT Γ-point phonons, permittivity and Born charges with their ground state (24 atoms, 25 k-points, further k-points of its own for the field's response): 98 s on 16 vCPUs (AMD EPYC).", "pydefect, finite-size charge corrections, 17 runs: 2 to 7 s each on 4 vCPUs (AMD EPYC), summing to 46 s.", "Its runs, timed or not, include those on the perfect crystal, and any on an element, but not those behind its hull of competing phases."]}}